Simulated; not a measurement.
{"formula": "SnS", "space_group": "Cmcm", "property": "point defect", "of": {"defect": "F on S's site"}, "method": {"name": "DD-RSH-CAM supercell at one k-point, with the atoms held where r²SCAN+rVV10 left them after a search in PBEsol, and corrected for its size", "program": "VASP 6.6.1, with our DFT code for the band gap and the permittivities, and pydefect 0.10.1 for the correction", "known_error": "Seventeen donors' levels were 0.19 eV from measured ones on average, but the six deeper than 0.1 eV were 0.4 off and the worst 1.7."}, "notes": ["Charges from +1 to −1 were calculated, in a supercell of 48 atoms whose images lie 11.6 Å apart. There, at one mean-value k-point, away from Γ, VASP relaxed nine defect structures with PBEsol, and then, with r²SCAN+rVV10, the best at each charge that the defect held. A relaxation stops, often at its first step in the second functional, once it is predicted to gain under 4 meV more in the first or 8 meV in the second, and that gain is counted. One that runs out of steps may have up to 50 meV left. The size correction (after Kumagai and Oba) uses a static permittivity taken as 20 to over 200 by axis. In our DFT code's perturbation theory with r²SCAN a polar vibration is imaginary, at 97i cm⁻¹, so the crystal has no static permittivity of its own, and that vibration is taken as real and very soft.", "Only the nearest neighbours are listed, so longer bonds may be left out.", "A shallow level's depth isn't the hybrid's own, since the model takes its mass and permittivity from the study in r²SCAN.", "The remaining notes are on the crystal's structure and ground state.", "A real form can lie above another if it is made at high pressure or temperature. DFT can also misrank two forms, as r²SCAN puts rutile above anatase, and hcp Co above bcc."], "caution": "Some of these results are doubtful; see the notes after them.", "values": {"host_band_gap_eV": 0.42, "stable_charges": [1, 0], "transition_levels": [{"charges": "+1/0", "above_valence_band_eV": 0.42, "below_conduction_band_eV": 0.0, "kind": "shallow donor"}]}, "structure": {"cell": {"a": 4.062, "b": 11.565, "c": 4.063}, "sites": [["Sn", "4c", 0, 0.1251, 0.25], ["S", "4c", 0, 0.3476, 0.25]], "relaxed_in": "r²SCAN+rVV10", "starting_structure": "a measured one from the Crystallography Open Database"}, "ground_state": {"method": "r²SCAN+rVV10", "program": "our DFT code", "energy_above_hull_meV_per_atom": 23, "magnetic_order": "none"}, "notes_on_the_results": {"notes": ["By its imaginary polar vibration the perfect crystal would distort at 0 K, and these numbers are for the undistorted form.", "VASP then ran DD-RSH-CAM on three of the defect's structures and on the perfect cell, with the atoms held. Those are the states that were stable in r²SCAN or might become so, and the hybrid hasn't tested any other charge. The valence-band top is the perfect cell's highest level, moved by r²SCAN's step from its k-point to the true top, and the gap of 0.4 eV is DD-RSH-CAM's by our DFT code. These values leave out spin–orbit coupling, which narrows the ground state's gap by 0.02 eV. DD-RSH-CAM's share of exact exchange falls from 100% at short range to 6% at long range, which is the inverse of the crystal's electronic permittivity, and is half way between at 0.4 Å.", "As the Fermi level rises through the gap, the defect's charge goes from +1 to 0. (+1/0) is shallow: no deeper state of its electron was found, and a hydrogen-like model with a calculated band mass of 0.22 free-electron masses binds it by under 0.01 eV. No negative state was found to be stable in the gap (though the crossing (+1/−1) lies only 0.25 eV inside the conduction band).", "Counting from the valence-band top, the study from r²SCAN+rVV10's energies, in HSE06's gap of 0.6 eV, has (+1/0) shallow, under 0.01 eV from the conduction-band bottom by a hydrogen-like model.", "At a charge of +1, it has 3 Sn at 2.12 to 2.73 Å, where S had 5 Sn at 2.57 to 2.89 Å (of which 2 Sn are now 3.48 to 3.52 Å away), and lies 0.6 Å off the site.", "In DD-RSH-CAM some of the charge is in a band at a charge of 0, so that state is left out.", "These further numbers aren't settled. A state at a charge of 0 isn't counted, since some of the charge is in a band. If it is counted, then by DD-RSH-CAM's own states, at +1, 0 and −1, (+1/0) lies 0.55 eV inside the conduction band. The energy of so spread an electron depends on the cell. At its one k-point, the perfect crystal's lowest empty level lies 0.75 eV above the conduction-band bottom, and the electron gains up to 0.11 eV by exchange with itself.", "The remaining notes are on the crystal's structure and ground state.", "The crystal lies 23 meV per atom above another structure of this formula, a measured one (COD 8104281) in space group Pnma.", "In r²SCAN+rVV10, a gap as narrow as this crystal's is often half the real one, or less."]}, "run_times": {"this_property": ["Our DFT code, r²SCAN DFPT permittivity and Born charges with their ground state (4 atoms, 240 k-points, 750-point k-mesh for the density and further k-points of its own for the field's response): 81 s on 4 vCPUs (AMD EPYC).", "Our DFT code, RPA@r²SCAN dielectric matrix at one q-point with its ground state (4 atoms, 6 k-points, 857 empty bands, 150 eV screening cutoff): 10 s on 4 vCPUs (AMD EPYC).", "Our DFT code, DD-RSH-CAM single point (4 atoms, 300 k-points): 34 s on 16 vCPUs (AMD EPYC).", "Our DFT code, DD-RSH-CAM's screened stand-in single point with band energies, 3 runs (4 atoms, 300 k-points): from 76 s (bands at 5 k-points) to 97 s (bands at 7 k-points) on 16 vCPUs (AMD EPYC), summing to 4.3 min.", "Our DFT code, r²SCAN single point, 2 runs (4 atoms): 4 s (120 k-points) and 5 s (400 k-points) on 4 vCPUs.", "Our DFT code, r²SCAN single point with band energies, 5 runs (4 atoms): from 3 s (240 k-points, bands at 10 k-points) to 15 s (240 k-points, bands at 239 k-points) on 4 vCPUs, summing to 32 s.", "Our DFT code, HSE06 single point with band energies (4 atoms, 300 k-points, bands at 5 k-points): 73 s on 16 vCPUs (AMD EPYC).", "Our DFT code, r²SCAN DFPT Γ-point phonons, permittivity and Born charges with their ground state (4 atoms, 240 k-points, 750-point k-mesh for the density and further k-points of its own for the field's response): 39 s on 16 vCPUs (AMD EPYC).", "pydefect, finite-size charge corrections, 10 runs: 2 s each on 4 vCPUs, summing to 20 s.", "Its runs, timed or not, include those on the perfect crystal, and the semilocal search for the defect's structures."]}}